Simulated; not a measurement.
{"formula": "CdSnSbAs", "space_group": "Cc", "property": "electric field gradients and quadrupole couplings", "method": {"name": "r²SCAN+rVV10", "program": "dft", "known_error": "In our tests on 74 crystals, 83 quadrupole couplings of various elements lay typically 10% from the measured ones, and within 25% four times in five, though small ones can be far off."}, "notes": ["The gradients are for atoms at rest. Vzz is the tensor's principal value of largest size. A coupling is the size of eQVzz/h, for the isotope's tabulated quadrupole moment Q (Stone, IAEA, INDC(NDS)-0833, 2021).", "Spin–orbit coupling is left out, which can move the gradients at and beside Sn and Sb. In our tests it moved some heavy elements' by next to nothing, and Bi's in Bi₂Se₃ by over half."], "caution": "Some of these results are doubtful; see the notes after them.", "structure": {"cell": {"a": 8.956, "b": 8.956, "c": 7.596, "beta": 125.35}, "sites": [["Cd", "4a", 0, 0.1384, 0], ["Sn", "4a", 0.0236, 0.3848, 0.5], ["Sb", "4a", 0.1387, 0.1235, 0.7504], ["As", "4a", 0.1379, 0.3772, 0.2497]], "relaxed_in": "r²SCAN+rVV10", "starting_structure": "a calculated one from the Open Quantum Materials Database"}, "values": {"sites": {"Cd": {"Vzz_1e21_V_per_m2": 2.78, "asymmetry": 0.68}, "Sn": {"Vzz_1e21_V_per_m2": -0.98, "asymmetry": 0.84}, "Sb": {"Vzz_1e21_V_per_m2": -24.9, "asymmetry": 0.66, "isotope": "121Sb", "quadrupole_coupling_size_MHz": 327, "highest_NQR_line_MHz": 91.6}, "As": {"Vzz_1e21_V_per_m2": -14.5, "asymmetry": 0.78, "Vzz_axis": "at 86° to its shortest bond (to Sn)", "isotope": "75As", "quadrupole_coupling_size_MHz": 109, "highest_NQR_line_MHz": 59.6}}}, "ground_state": {"method": "r²SCAN+rVV10", "program": "dft", "energy_above_hull_meV_per_atom": 10, "magnetic_order": "none"}, "notes_on_the_results": {"notes": ["By Löwdin's projections, As's p orbital along the axis of Vzz holds 1.58 electrons, and the two across it 1.22 each on average. These counts move charge from anions to cations, so they compare only between sites with like neighbours, and to about 0.03 electron. They can explain a change of tens of percent in a gradient, but no smaller one.", "Where the asymmetry is near 1, Vzz's sign and axis say little.", "The remaining notes are on the crystal's structure and ground state.", "The ground state's bands, in r²SCAN+rVV10, touch or overlap only slightly, and that functional can close a real gap."]}, "run_times": {"this_property": ["r²SCAN+rVV10 single point with electric field gradients (8 atoms, 147 k-points): 22 s on 4 vCPUs (AMD EPYC).", "r²SCAN+rVV10 single point (8 atoms, 147 k-points): 33 s on 4 vCPUs (AMD EPYC).", "Together these used 3.7 vCPU-minutes."]}}